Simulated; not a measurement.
{"formula": "Ag3BiSb2S6", "space_group": "P-1", "property": "electric field gradients and quadrupole couplings", "method": {"name": "r²SCAN", "program": "dft", "known_error": "In our tests on 74 crystals, 83 quadrupole couplings of various elements lay typically 10% from the measured ones, and within 25% four times in five, though small ones can be far off."}, "notes": ["The gradients are for atoms at rest. Vzz is the tensor's principal value of largest size. A coupling is the size of eQVzz/h, for the isotope's tabulated quadrupole moment Q (Stone, IAEA, INDC(NDS)-0833, 2021, and for Bi arXiv:2503.19488). A site's number counts its element's sites in the structure's order. The gradients are calculated with harder PAW data than usual, which can change the gradients at elements other than Bi by about a tenth.", "Spin–orbit coupling is left out, which can move the gradients at and beside Bi and Sb. In our tests it moved some heavy elements' by next to nothing, and Bi's in Bi₂Se₃ by over half.", "The remaining notes are on the crystal's structure and ground state.", "r²SCAN puts Cu's and Ag's filled d levels too high, so such a compound's gap is typically 0.6 to 1.1 eV too narrow, and can close.", "With spin–orbit coupling a gap in r²SCAN is usually too narrow, so it needn't be nearer the real one than the gap without."], "caution": "The crystal's structure or ground state is in some doubt; see the notes after the results.", "structure": {"cell": {"a": 7.84, "b": 8.352, "c": 8.956, "alpha": 100.04, "beta": 104.15, "gamma": 90.11}, "sites": [["Ag", "2i", 0.0068, 0.243, 0.4992], ["Ag", "2i", 0.0989, 0.9199, 0.1414], ["Ag", "2i", 0.2901, 0.582, 0.8476], ["Bi", "2i", 0.4953, 0.7475, 0.4949], ["Sb", "2i", 0.172, 0.4187, 0.1722], ["Sb", "2i", 0.3615, 0.0849, 0.8332], ["S", "2i", 0.0229, 0.8008, 0.7991], ["S", "2i", 0.1446, 0.2966, 0.7965], ["S", "2i", 0.2401, 0.5213, 0.462], ["S", "2i", 0.2703, 0.9798, 0.5409], ["S", "2i", 0.3727, 0.7548, 0.1693], ["S", "2i", 0.4434, 0.2666, 0.1851]], "relaxed_in": "r²SCAN", "starting_structure": "a calculated one from the Open Quantum Materials Database"}, "values": {"sites": {"Ag1": {"Vzz_1e21_V_per_m2": -9.18, "asymmetry": 0.11}, "Ag2": {"Vzz_1e21_V_per_m2": -10.5, "asymmetry": 0.25}, "Ag3": {"Vzz_1e21_V_per_m2": -8.85, "asymmetry": 0.7}, "Bi": {"Vzz_1e21_V_per_m2": -14.0, "asymmetry": 0.52, "Vzz_axis": "along a", "isotope": "209Bi", "quadrupole_coupling_size_MHz": 143, "highest_NQR_line_MHz": 23.2}, "Sb1": {"Vzz_1e21_V_per_m2": -24.8, "asymmetry": 0.24, "isotope": "121Sb", "quadrupole_coupling_size_MHz": 326, "highest_NQR_line_MHz": 96.7}, "Sb2": {"Vzz_1e21_V_per_m2": -25.5, "asymmetry": 0.37, "isotope": "121Sb", "quadrupole_coupling_size_MHz": 335, "highest_NQR_line_MHz": 98.1}, "S1": {"Vzz_1e21_V_per_m2": 8.63, "asymmetry": 0.76, "isotope": "33S", "quadrupole_coupling_size_MHz": 14.5, "highest_NQR_line_MHz": 7.91}, "S2": {"Vzz_1e21_V_per_m2": 9.21, "asymmetry": 0.36, "isotope": "33S", "quadrupole_coupling_size_MHz": 15.5, "highest_NQR_line_MHz": 7.89}, "S3": {"Vzz_1e21_V_per_m2": -7.34, "asymmetry": 0.6, "isotope": "33S", "quadrupole_coupling_size_MHz": 12.3, "highest_NQR_line_MHz": 6.53}, "S4": {"Vzz_1e21_V_per_m2": -6.99, "asymmetry": 0.68, "isotope": "33S", "quadrupole_coupling_size_MHz": 11.7, "highest_NQR_line_MHz": 6.3}, "S5": {"Vzz_1e21_V_per_m2": 9.21, "asymmetry": 0.54, "isotope": "33S", "quadrupole_coupling_size_MHz": 15.5, "highest_NQR_line_MHz": 8.09}, "S6": {"Vzz_1e21_V_per_m2": 9.08, "asymmetry": 0.74, "isotope": "33S", "quadrupole_coupling_size_MHz": 15.2, "highest_NQR_line_MHz": 8.28}}}, "ground_state": {"method": "r²SCAN", "program": "dft", "energy_above_hull_meV_per_atom": 7, "magnetic_order": "none"}, "notes_on_the_results": {"notes": ["By Löwdin's projections, Bi's p orbital along the axis of Vzz holds 0.76 electrons, and the two across it 0.72 each on average. These counts move charge from anions to cations, so they compare only between sites with like neighbours, and to about 0.03 electron. In our tests an imbalance of under 0.2 electron followed the gradient poorly.", "The remaining notes are on the crystal's structure and ground state.", "The ground state's band edges weren't searched for again with spin–orbit coupling, so its gap with that may be too wide."]}, "run_times": {"this_property": ["r²SCAN single point with electric field gradients (24 atoms, 75 k-points, 800 eV cutoff): 59 s on 16 vCPUs (AMD EPYC).", "r²SCAN single point (24 atoms, 75 k-points): 30 s on 16 vCPUs (AMD EPYC).", "Together these used 24 vCPU-minutes."]}}